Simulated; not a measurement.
{"formula": "BiSbTe3", "space_group": "P2/m", "property": "a dopant's or impurity's charge states, levels and formation energy", "of": {"defect": "S on Te's site", "site": ["Te", "2n", 0.2771, 0.5, 0.3604]}, "series": ["Guests on Te's site in BiSbTe3 (P2/m)", "S on Te's site in different crystals"], "results": {"r²SCAN+rVV10": {"method": {"name": "r²SCAN+rVV10 supercell at one k-point, searched from several starting structures in PBEsol, corrected for its size, and set against HSE06's band edges, with the energies of the states that are stable or nearly so from a larger supercell of 100 atoms at four k-points", "program": "VASP 6.6.1 for the supercells and the alignment of the band edges, and our DFT code for the host's permittivities, gap in HSE06 and competing phases, with our own scripts for the search, the relaxations and the size correction", "known_error": "As it's run here, against 16 measured levels of s and p elements on a site (12 in Si or Ge), this method was 0.09 eV off on average, or 7% of the gap (34% at worst), where guessing mid-gap is 31% off. That passed our mark. It gave no value for 2 more. For impurities of all sorts it missed our pass mark in Ge, since it lacked over a fifth of the levels and it often mistook the change from one guest to another: 29 levels were 24% of the gap off on average, and mostly too high. The tests of the method as it's run here weren't blind: the calculation, and our rules for which values count, were refined after results on those cases had been seen, though nothing was fitted to them. Formation energies were checked only for 8 interstitial 3d metals in Si, and were 0.43 eV (16%) from measured ones on average, and mostly too low.", "formation_energies": "They are VASP's, all lowered by 0.01 eV, which is our DFT code's difference from it on single points at a charge of 0, each with its own elements. That is because VASP's PAW files here are lighter."}, "values": {"host_band_gap_in_HSE06_eV": 0.6, "stable_charges": [0], "transition_levels": [], "formation_energy_with_fermi_level_at_valence_band_top_eV": {"0": 0.35}, "formation_energy_with_fermi_level_in_mid_gap_eV": 0.35, "growth_for_these_energies": {"favours_the_defect": "most", "chemical_potentials_from_elements_at_0_K_eV": {"S": -0.35, "Te": 0.0}, "in_equilibrium_with": ["solid Bi₂Te₃ from the Materials Project", "solid Bi₂Te₂S from the Materials Project"]}}, "bader_charges": {"method": "Bader's partition of r²SCAN+rVV10's density in our DFT code, on VASP's structures and spins, in units of e. They are usually much smaller than formal charges.", "by_the_cell's_charge": {"0": {"guest": -0.83, "atom_that_it_replaces": -0.41, "nearest_neighbours": [{"element": "Bi", "count": 2, "mean_charge": 0.89, "in_the_perfect_crystal": 0.77}, {"element": "Sb", "count": 1, "mean_charge": 0.77, "in_the_perfect_crystal": 0.6}]}}}, "second_code": {"method": "Our DFT code repeated the stable states in r²SCAN+rVV10 as single points on VASP's structures and spins, with its own PAW files and its own energies of the elements. It then searched each for a lower electronic state, with the spin free and the atoms held. The structures, the band edges, any change in a larger supercell and any hydrogen-like estimate are taken from the first calculation, so those aren't checked.", "formation_energy_from_the_elements_in_mid_gap": {"VASP_eV": 0.0, "dft_eV": 0.0}, "search_by_charge": {"0": "It found no state more than 0.05 eV lower."}}}, "HSE06": {"method": {"name": "HSE06 supercell at one k-point, with the atoms relaxed from where r²SCAN+rVV10 left them after a search in PBEsol, and corrected for its size, with r²SCAN+rVV10's changes of energy in a larger supercell of 100 atoms at four k-points", "program": "Our DFT code, after the semilocal runs in VASP 6.6.1, with our own scripts for the search, the relaxations and the size correction", "known_error": "As it's run here, against 18 measured levels of s and p elements on a site (13 in Si or Ge), this method was 0.08 eV off on average, or 9% of the gap (36% at worst), and mostly too high, where guessing mid-gap is 32% off. That passed our mark. For impurities of all sorts it missed our pass mark in Ge, since it lacked over a fifth of the levels and it often mistook the change from one guest to another: 30 levels were 24% of the gap off on average, and mostly too high. The tests of the method as it's run here weren't blind: the calculation, and our rules for which values count, were refined after results on those cases had been seen, though nothing was fitted to them."}, "values": {"host_band_gap_eV": 0.63, "stable_charges": [0], "transition_levels": []}}, "DD-RSH-CAM": {"method": {"name": "DD-RSH-CAM supercell at one k-point, with the atoms relaxed from where r²SCAN+rVV10 left them after a search in PBEsol, and corrected for its size, with r²SCAN+rVV10's changes of energy in a larger supercell of 100 atoms at four k-points", "program": "Our DFT code, after the semilocal runs in VASP 6.6.1, with our own scripts for the search, the relaxations and the size correction", "known_error": "As it's run here, against 16 measured levels of s and p elements on a site (13 in Si or Ge), this method was 0.10 eV off on average, or 10% of the gap (42% at worst), and mostly too high, where guessing mid-gap is 31% off. That passed our mark. It gave no value for 2 more. For impurities of all sorts it missed our pass mark in Ge, since it lacked over a fifth of the levels and it often mistook the change from one guest to another: 30 levels were 23% of the gap off on average, and mostly too high. The tests of the method as it's run here weren't blind: the calculation, and our rules for which values count, were refined after results on those cases had been seen, though nothing was fitted to them."}, "values": {"host_band_gap_eV": 0.47, "stable_charges": [0], "transition_levels": []}}}, "formation_energy_from_the_elements_in_mid_gap": {"about": "The guest comes from its element at 0 K, and any atom that it replaces returns to its own, so no compound limits their chemical potentials. The Fermi level is in the middle of HSE06's gap, and each method has its own lowest charge there. The elements have r²SCAN's structures and magnetic orders in each method, but for weak moments and moves worth under 0.05 eV, and any change that r²SCAN found in a larger supercell is added in each. Unless it's noted otherwise, the r²SCAN and rev-vdW-DF2 values are VASP's, shifted by our DFT code's difference from it on single points in r²SCAN. The HSE06 value comes from the same code and supercells as its levels, with no dispersion forces. The rev-vdW-DF2 value comes from single points in VASP on r²SCAN's structures and spins, at each charge within 0.5 eV of the lowest in r²SCAN. HSE06's and rev-vdW-DF2's formation energies haven't been checked against measurements.", "r²SCAN+rVV10": {"program": "VASP, shifted towards our DFT code", "charge": 0, "energy_eV": 0.0}, "HSE06": {"program": "our DFT code", "charge": 0, "energy_eV": 0.04, "by_charge_with_fermi_level_at_valence_band_top_eV": {"0": 0.04}}, "rev-vdW-DF2": {"program": "VASP, shifted towards our DFT code", "charge": 0, "energy_eV": -0.08}, "agreement": {"on_the_sign": "too near zero to tell", "spread_eV": 0.12}}, "explaining_quantities": {"about": "These are for the first supercell, and the charges that came out stable, except those whose energy is only an estimate. Each functional relaxes from the last one's structure, and stops once it's predicted to gain under 8 meV more (16 in r²SCAN, after its first step), so distances may be a few hundredths of an Å off its own minimum, or still the last one's. One k-point can split bonds that should be equal, by as much as 6% for a soft centre in a narrow gap, and so a splitting of that size doesn't show a real distortion. A guest's move off its site may be false too. Orbitals are Kohn–Sham ones at the supercell's one k-point, which misses the band edges, and count from that functional's own valence-band top with no correction for the cell's charge, so they aren't transition levels. The nearest atoms needn't all be bonded.", "host_band_edges_on_r²SCAN+rVV10's_structure_with_the_mean_potentials_aligned": {"r²SCAN+rVV10": {"valence_band_top_eV": 0.0, "conduction_band_bottom_eV": 0.44}, "HSE06": {"valence_band_top_eV": -0.16, "conduction_band_bottom_eV": 0.44}}, "host_static_permittivity_in_r²SCAN_principal_values": [27.1, 157.0, 159.9], "r²SCAN+rVV10": {"moments_and_shares": "within VASP's atomic spheres", "nearest_atoms_of_the_replaced_atom_Å": {"Sb": [3.02], "Bi": [3.05, 3.06]}, "by_charge": {"0": {"nearest_atoms_Å": {"Sb": [2.62], "Bi": [2.79, 2.81]}, "guest_off_its_site_Å": 0.45, "largest_move_of_a_host_atom_Å": 0.12, "the_cell's_moment_μB": 0, "highest_filled_orbital": {"eV": -0.23, "percent_on_the_guest": 1}, "lowest_empty_orbital": {"eV": 0.62, "percent_on_the_guest": 1}}}}, "HSE06": {"moments_and_shares": "Hirshfeld's and Voronoi's, in our DFT code", "nearest_atoms_of_the_replaced_atom_Å": {"Sb": [2.99], "Bi": [3.04, 3.06]}, "by_charge": {"0": {"nearest_atoms_Å": {"Sb": [2.58], "Bi": [2.78, 2.8]}, "guest_off_its_site_Å": 0.47, "largest_move_of_a_host_atom_Å": 0.12, "the_cell's_moment_μB": 0, "highest_filled_orbital": {"eV": -0.23, "percent_on_the_guest": 1}, "lowest_empty_orbital": {"eV": 0.88, "percent_on_the_guest": 2}}}}, "DD-RSH-CAM": {"moments_and_shares": "Hirshfeld's and Voronoi's, in our DFT code", "nearest_atoms_of_the_replaced_atom_Å": {"Sb": [3.01], "Bi": [3.05, 3.06]}, "by_charge": {"0": {"nearest_atoms_Å": {"Sb": [2.6], "Bi": [2.78, 2.8]}, "guest_off_its_site_Å": 0.49, "largest_move_of_a_host_atom_Å": 0.11, "the_cell's_moment_μB": 0, "highest_filled_orbital": {"eV": -0.25, "percent_on_the_guest": 1}, "lowest_empty_orbital": {"eV": 0.7, "percent_on_the_guest": 2}}}}}, "structure": {"host": {"relaxed_in": "r²SCAN+rVV10", "relaxed_by": "our DFT code", "cell": {"a": 7.526, "b": 4.339, "c": 10.692, "beta": 103.61}, "sites": [["Bi", "2m", 0.3967, 0, 0.1951], ["Sb", "2n", 0.1013, 0.5, 0.8084], ["Te", "1a", 0, 0, 0], ["Te", "1e", 0.5, 0.5, 0], ["Te", "2m", 0.2064, 0, 0.646], ["Te", "2n", 0.2771, 0.5, 0.3604]], "starting_structure": "an ordered model of a disordered alloy, made by putting other elements into a structure from the Materials Project or the Crystallography Open Database and relaxing it with the learned potential PET-OMat"}, "defect_in_r²SCAN+rVV10": {"supercell_vectors_Å": [[-7.526, 8.678, 0.004], [5.016, 4.339, 10.388], [2.51, 8.678, -10.393]], "the_16_nearest_atoms_from_the_guest_by_charge_Å": {"0": [["Sb", -2.25, 0.01, -1.34], ["Bi", 1.3, -2.09, -1.31], ["Bi", 1.31, 2.11, -1.32], ["Te", -3.5, 2.14, 0.38], ["Te", -3.5, -2.17, 0.37], ["Te", -1.21, 2.13, 3.34], ["Te", -1.14, -2.2, -3.34], ["Te", -1.19, -2.14, 3.37], ["Te", -1.15, 2.19, -3.36], ["Te", 2.64, -0.03, 3.32], ["Te", 2.64, -0.01, -3.34], ["Te", 0.08, 4.3, 0.44], ["Te", 0.08, -4.31, 0.45], ["Te", 3.94, 2.12, 0.37], ["Te", 3.95, -2.16, 0.36], ["Sb", -2.36, -4.34, -1.3]]}}}, "notes": {"on all the methods": ["Charges from +2 to −2 were calculated, in a supercell of 50 atoms whose images lie 11.5 Å apart. There, at one mean-value k-point, away from Γ, VASP relaxed 80 defect structures with PBEsol, and then, with r²SCAN+rVV10, the best at each charge that the defect held. A relaxation stops, often at its first step in the second functional, once it is predicted to gain under 4 meV more in the first or 8 meV in the second (16 after its first step), and that gain is counted. One that runs out of steps may have up to 50 meV left. The size correction (after Kumagai and Oba) uses a static permittivity of 27 to 160 by axis. Across a direct gap of only 0.47 eV that permittivity may be too large, and so the correction too small. It may also be unconverged. Of the structures in PBEsol, 4 began from random distortions on the reported site, at a charge of 0. Where PBEsol left other forms near the best there, the lowest few were relaxed in r²SCAN+rVV10 too. Last, two in PBEsol began from the best structure of a nearby charge. That stage found no clearly lower state that is counted. Each of three sites of Te had its own search through the charges. The numbers here are for the site Te4, on which the defect costs least in r²SCAN+rVV10, to within 0.1 eV, in mid-gap. Of the four sites that Te has, only three were calculated.", "The levels on the other sites are only for information, and are from r²SCAN+rVV10's energies in the first supercell, counted from HSE06's valence-band top. On Te2 it costs 0.06 eV less in mid-gap, and has no level in the gap. On Te1 it costs 0.01 eV less in mid-gap, and has no level in the gap.", "An electron that might trap itself beside it wasn't sought.", "Only the nearest neighbours are listed, so longer bonds may be left out.", "An element's sites are numbered in the order in which the structure lists them.", "Every value leaves out spin–orbit coupling, which in r²SCAN+rVV10 narrows the host's gap by 0.35 eV (78%).", "The host was relaxed with its symmetry kept. On a coarser k-mesh that both codes took, VASP's gap with the supercell's PAW files differs from our DFT code's in HSE06 by −0.069 eV (−11.4%), and in DD-RSH-CAM by −0.055 eV (−11.9%). The conduction-band bottom is set by our DFT code's gap, so depths below it from VASP's cells would change by as much against VASP's own.", "DD-RSH-CAM's share of exact exchange comes from the electronic permittivity in r²SCAN, and wasn't made self-consistent. Fitted to the screening in the random-phase approximation on r²SCAN's bands, its inverse range is 1.17 Å⁻¹.", "Spin–orbit coupling closes the host's gap in r²SCAN, or nearly does, and may invert its bands, so that gap's change may understate how far the edges move.", "The search can still miss a lower structure. In 91 settled defects of a random sample, twelve further random starting structures at each charge that they held lowered the least energy at some Fermi level by over 0.1 eV in 11, in r²SCAN's first supercell. The median of those falls was 0.4 eV (17% of the gap), and the largest 1.9 eV. Counting unstable charges too, 27 of 424 states fell by over 0.1 eV. This record's values include no such further random structures.", "To scale any error here, 0.1 eV is 17% of this crystal's gap in HSE06. The tests and other runs of ours that the methods' notes cite mostly used earlier builds of the programs."], "on r²SCAN+rVV10": ["Aligned by the mean electrostatic potential, HSE06's valence-band top lies 0.16 eV below r²SCAN+rVV10's, and its conduction-band bottom 0.01 eV above r²SCAN+rVV10's, whose gap is 0.44 eV with the supercell's settings. Unless it is said below, a deep level stays put while those edges move, so its depth changes by that edge's shift.", "With r²SCAN+rVV10, VASP also relaxed the states that are stable or nearly so in a larger supercell, of 100 atoms whose images lie 15.1 Å apart, and corrected them likewise. That changed their energies by +0.01 eV at 0. In that cell they and the perfect crystal were last relaxed with four k-points in place of one, which by itself changed their energies by up to 0.01 eV. The results include those changes, while the structures are the first cell's. Any other charge takes the change of the nearest one that was repeated. Counting from the valence-band top, the first cell alone gave no level in the gap.", "The defect is neutral at every Fermi level, with no level in the gap. No positive state was found to be stable in the gap (though the crossing (+2/0) lies only 0.36 eV inside the valence band).", "At a charge of 0, it has 1 Sb at 2.62 Å and 2 Bi at 2.80 Å, where Te had 1 Sb at 2.99 Å and 2 Bi at 3.06 Å, and lies 0.4 Å off the site.", "At a charge of +2 it or the atoms near it can rearrange, but the best such structure that was found misses being stable by 0.72 eV where it comes nearest: it has 1 Te at 2.47 Å, 1 Sb at 2.75 Å and 1 Bi at 3.06 Å, where Te had 1 Sb at 2.99 Å and 2 Bi at 3.06 Å (of which 1 Bi is now 3.97 Å away), and lies 0.7 Å off the site, and one Te atom has moved 0.7 Å towards the defect's site.", "These energies put the crystal 2 meV per atom above its competing phases of other formulas, which is within the functional's error, so it is taken as level with them, which narrows the chemical potentials' range or fixes them.", "The chemical potentials rest on energies at 0 K in r²SCAN+rVV10, by our DFT code, of the elements, the host and any competing phases, each relaxed within its symmetry and searched for lower magnetic states in small cells. Those phases were picked from lists of known and predicted crystals by earlier calculations and learned potentials' estimates, so one may have been missed. Unmeasured cells that seem to be only the host with a little of the guest weren't counted.", "The formation energy depends only on the difference between the two chemical potentials, and other pairs may give the same."], "on HSE06": ["Our DFT code then relaxed the perfect cell and two of the defect's structures in HSE06, on the same lattice but without dispersion forces. The perfect cell's atoms moved by up to 0.05 Å, which gained 0.05 eV, and the defect's structures were given the same moves beforehand. The valence-band top and the gap of 0.63 eV are HSE06's by our DFT code for the crystal's own cell, whose atoms were relaxed likewise, but on a k-mesh and with its symmetry kept. That widened the gap by 0.03 eV.", "At each structure's end our DFT code searched for a lower electronic state, with the net spin free. The atoms were held in that search, so it can miss a state that is lower only once they have moved. For the states that count it found none more than 0.03 eV lower.", "With r²SCAN+rVV10, VASP also relaxed the states that are stable or nearly so in a larger supercell, of 100 atoms whose images lie 15.1 Å apart, and corrected them likewise. That changed their energies by +0.01 eV at 0. In that cell they and the perfect crystal were last relaxed with four k-points in place of one, which by itself changed their energies by up to 0.01 eV. HSE06 wasn't run in that cell, and its energies at those charges are given the same changes. Any other charge takes the change of the nearest one that was repeated.", "The defect is neutral at every Fermi level, with no level found in the gap. No positive state was found to be stable in the gap (though the crossing (+2/0) lies only 0.25 eV inside the valence band). No negative state was found to be stable in the gap.", "Counting from the valence-band top, the study from r²SCAN+rVV10's energies, in HSE06's gap of 0.60 eV on r²SCAN's structure, has no level in the gap.", "At a charge of 0, it has 1 Sb at 2.58 Å and 2 Bi at 2.79 Å, where Te had 1 Sb at 2.96 Å and 2 Bi at 3.06 Å, and lies 0.5 Å off the site.", "At a charge of +2 it can rearrange, but the best such structure that was found misses being stable by 0.50 eV where it comes nearest: it has 1 Te at 2.42 Å, 1 Sb at 2.70 Å and 1 Bi at 3.17 Å, where Te had 1 Sb at 2.96 Å and 2 Bi at 3.06 Å (of which 1 Bi is now 4.02 Å away), and lies 0.8 Å off the site, and one Te atom has moved 0.8 Å towards the defect's site.", "The defect's own relaxation in HSE06 gained 0.09 eV at +2 and 0.02 eV at 0."], "on DD-RSH-CAM": ["Our DFT code then relaxed the perfect cell and two of the defect's structures in DD-RSH-CAM, on the same lattice but without dispersion forces. The perfect cell's atoms moved by up to 0.02 Å, which gained 0.00 eV, and the defect's structures were given the same moves beforehand. The valence-band top and the gap of 0.47 eV are DD-RSH-CAM's by our DFT code for the crystal's own cell, whose atoms were relaxed likewise, but on a k-mesh and with its symmetry kept. That widened the gap by 0.01 eV. DD-RSH-CAM's share of exact exchange falls from 100% at short range to 3% at long range, which is the inverse of the crystal's electronic permittivity, and is half way between at 0.4 Å.", "At each structure's end our DFT code searched for a lower electronic state, with the net spin free. The atoms were held in that search, so it can miss a state that is lower only once they have moved. For the states that count it found none more than 0.03 eV lower.", "With r²SCAN+rVV10, VASP also relaxed the states that are stable or nearly so in a larger supercell, of 100 atoms whose images lie 15.1 Å apart, and corrected them likewise. That changed their energies by +0.01 eV at 0. In that cell they and the perfect crystal were last relaxed with four k-points in place of one, which by itself changed their energies by up to 0.01 eV. DD-RSH-CAM wasn't run in that cell, and its energies at those charges are given the same changes. Any other charge takes the change of the nearest one that was repeated.", "The defect is neutral at every Fermi level, with no level found in the gap. No positive state was found to be stable in the gap (though the crossing (+2/0) lies only 0.39 eV inside the valence band). No negative state was found to be stable in the gap.", "Counting from the valence-band top, the study from r²SCAN+rVV10's energies, in HSE06's gap of 0.6 eV, has no level in the gap.", "At a charge of 0, it has 1 Sb at 2.60 Å and 2 Bi at 2.79 Å, where Te had 1 Sb at 2.98 Å and 2 Bi at 3.06 Å, and lies 0.5 Å off the site.", "At a charge of +2 it can rearrange, but the best such structure that was found misses being stable by 0.79 eV where it comes nearest: it has 1 Te at 2.45 Å, 1 Sb at 2.72 Å and 1 Bi at 3.06 Å, where Te had 1 Sb at 2.98 Å and 2 Bi at 3.06 Å (of which 1 Bi is now 4.00 Å away), and lies 0.8 Å off the site, and one Te atom has moved 0.8 Å towards the defect's site.", "The defect's own relaxation in DD-RSH-CAM gained 0.02 eV at +2 and 0.01 eV at 0."]}, "run_times": ["HSE06 single point, with a search for lower states, in our DFT code (50 atoms): 13 s on one H100.", "HSE06 relaxation, with a search for lower states, in our DFT code, 3 runs (50 atoms): 161 to 573 s each on 8 vCPUs (AMD EPYC, Intel Xeon).", "HSE06 band edges of the host in our DFT code (10 atoms): 12 s on 16 vCPUs (AMD EPYC).", "HSE06 relaxation of the host's own cell in our DFT code (10 atoms): 47 s on 8 vCPUs (AMD EPYC).", "HSE06 band edges of the host in our DFT code (10 atoms): 24 s on 8 vCPUs (AMD EPYC).", "DD-RSH-CAM single point, with a search for lower states, in our DFT code (50 atoms): 219 s on 8 vCPUs (AMD EPYC).", "DD-RSH-CAM relaxation, with a search for lower states, in our DFT code, 3 runs (50 atoms): 155 to 1,003 s each on 8 vCPUs (AMD EPYC, Intel Xeon).", "DD-RSH-CAM band edges of the host in our DFT code (10 atoms): 14 s on 16 vCPUs (AMD EPYC).", "DD-RSH-CAM relaxation of the host's own cell in our DFT code (10 atoms): 58 s on 8 vCPUs (AMD EPYC).", "DD-RSH-CAM band edges of the host in our DFT code (10 atoms): 74 s on 8 vCPUs (Intel Xeon).", "HSE06 single point of a reference in our DFT code, 2 runs (3 to 32 atoms): 22 to 44 s each on 8 vCPUs (AMD EPYC).", "r²SCAN+rVV10 single point, with a search for lower states, in our DFT code, 2 runs (50 atoms): 138 to 328 s each on 8 vCPUs (Intel Xeon).", "r²SCAN+rVV10 single point of a reference in our DFT code, 2 runs (3 to 32 atoms): 5 s each on 8 vCPUs (AMD EPYC)."]}